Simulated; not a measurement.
{"formula": "InAlP2", "space_group": "P-4m2", "property": "a dopant's or impurity's charge states, levels and formation energy", "of": {"defect": "interstitial Fe"}, "series": ["Guests between the atoms in InAlP2 (P-4m2)", "Fe between the atoms in different crystals"], "results": {"r²SCAN": {"method": {"name": "r²SCAN supercell at one k-point, searched from several starting structures in PBEsol, corrected for its size, and set against HSE06's band edges, with the energies of the states that are stable or nearly so from a larger supercell of 96 atoms", "program": "VASP 6.6.1 for the supercells and the alignment of the band edges, and our DFT code for the host's permittivities, gap in HSE06 and competing phases, with our own scripts for the search, the relaxations and the size correction", "known_error": "As it's run here, against 10 measured levels of interstitials (all in Si or Ge), this method was 0.08 eV off on average, or 7% of the gap (18% at worst), where guessing mid-gap is 27% off. Any that it didn't find in the gap (2) count as at its edge. That passed our mark. The tests of the method as it's run here weren't blind: the calculation, and our rules for which values count, were refined after results on those cases had been seen, though nothing was fitted to them. Formation energies were checked only for 8 interstitial 3d metals in Si, and were 0.43 eV (16%) from measured ones on average, and mostly too low.", "formation_energies": "They are VASP's, all shifted by under 0.01 eV, which is our DFT code's difference from it on single points at a charge of +1, each with its own elements. That is because VASP's PAW files here are lighter."}, "values": {"host_band_gap_in_HSE06_eV": 2.27, "stable_charges": [3, 2, 1, 0], "transition_levels": [{"charges": "+3/+2", "above_valence_band_eV": 0.0, "below_conduction_band_eV": 2.27}, {"charges": "+2/+1", "above_valence_band_eV": 0.66, "below_conduction_band_eV": 1.6}, {"charges": "+1/0", "above_valence_band_eV": 1.55, "below_conduction_band_eV": 0.71}], "formation_energy_with_fermi_level_at_valence_band_top_eV": {"+3": 0.34, "+2": 0.34, "+1": 1.01, "0": 2.56, "-1": 4.96}, "formation_energy_with_fermi_level_in_mid_gap_eV": 2.14, "growth_for_these_energies": {"favours_the_defect": "most", "chemical_potentials_from_elements_at_0_K_eV": {"Fe": -0.14}, "in_equilibrium_with": ["the phases into which the crystal would decompose, in its place", "elemental In", "solid InP from the Materials Project", "solid FeP from the Materials Project"]}, "unpaired_electrons": {"+3": 5, "+2": 4, "+1": 3, "0": 2}, "capture_of_a_carrier": {"charge_before": 0, "captures": "hole", "zero_phonon_line_eV": 1.55, "relaxation_energy_eV": 0.28, "mean_phonon_energy_meV": 27, "huang_rhys_factor": 10.1, "classical_barrier_to_nonradiative_capture_eV": 1.47, "emission_peak_if_radiative_eV": 1.28, "emission_width_at_300_K_eV": 0.29}}, "bader_charges": {"method": "Bader's partition of r²SCAN's density in our DFT code, on VASP's structures and spins, in units of e. They are usually much smaller than formal charges.", "by_the_cell's_charge": {"+3": {"guest": 0.86, "nearest_neighbours": [{"element": "P", "count": 4, "mean_charge": -1.52, "in_the_perfect_crystal": -1.58}]}, "+2": {"guest": 0.72, "nearest_neighbours": [{"element": "P", "count": 4, "mean_charge": -1.59, "in_the_perfect_crystal": -1.58}]}, "+1": {"guest": 0.53, "nearest_neighbours": [{"element": "In", "count": 1, "mean_charge": 0.91, "in_the_perfect_crystal": 0.97}, {"element": "P", "count": 4, "mean_charge": -1.63, "in_the_perfect_crystal": -1.58}]}, "0": {"guest": 0.11, "nearest_neighbours": [{"element": "In", "count": 1, "mean_charge": 0.89, "in_the_perfect_crystal": 0.97}, {"element": "Al", "count": 2, "mean_charge": 2.2, "in_the_perfect_crystal": 2.2}, {"element": "P", "count": 3, "mean_charge": -1.62, "in_the_perfect_crystal": -1.58}]}}}, "second_code": {"method": "Our DFT code repeated the stable states in r²SCAN as single points on VASP's structures and spins, with its own PAW files and its own energies of the elements. It then searched each for a lower electronic state, with the spin free and the atoms held. The structures, the band edges, any change in a larger supercell and any hydrogen-like estimate are taken from the first calculation, so those aren't checked.", "levels_above_valence_band": {"(+3/+2)": {"VASP_eV": 0.0, "dft_eV": -0.01, "difference_as_percent_of_the_gap": -0.3}, "(+2/+1)": {"VASP_eV": 0.66, "dft_eV": 0.67, "difference_as_percent_of_the_gap": 0.5}, "(+1/0)": {"VASP_eV": 1.55, "dft_eV": 1.56, "difference_as_percent_of_the_gap": 0.3}}, "formation_energy_from_the_elements_in_mid_gap": {"VASP_eV": 2.0, "dft_eV": 2.0, "difference_as_percent": -0.1}, "search_by_charge": {"+3": "It found no state more than 0.05 eV lower.", "+2": "It found no state more than 0.05 eV lower.", "+1": "It found no state more than 0.05 eV lower.", "0": "It found no state more than 0.05 eV lower."}}}, "HSE06": {"method": {"name": "HSE06 supercell at one k-point, with the atoms relaxed from where r²SCAN left them after a search in PBEsol, and corrected for its size, with r²SCAN's changes of energy in a larger supercell of 96 atoms", "program": "Our DFT code, after the semilocal runs in VASP 6.6.1, with our own scripts for the search, the relaxations and the size correction", "known_error": "As it's run here, against 9 measured levels of interstitials (all in Si or Ge), this method was 0.13 eV off on average, or 12% of the gap (28% at worst), where guessing mid-gap is 26% off. Any that it didn't find in the gap (2) count as at its edge. That missed our pass mark, since it lacked over a fifth of the levels. It gave no value for 1 more. The tests of the method as it's run here weren't blind: the calculation, and our rules for which values count, were refined after results on those cases had been seen, though nothing was fitted to them."}, "values": {"host_band_gap_eV": 2.27, "stable_charges": [2, 1, 0], "transition_levels": [{"charges": "+2/+1", "above_valence_band_eV": 0.76, "below_conduction_band_eV": 1.5}, {"charges": "+1/0", "above_valence_band_eV": 1.95, "below_conduction_band_eV": 0.32}], "capture_of_a_carrier": {"charge_before": 2, "captures": "electron", "zero_phonon_line_eV": 1.5, "relaxation_energy_eV": 0.16, "mean_phonon_energy_meV": 34, "huang_rhys_factor": 4.7, "classical_barrier_to_nonradiative_capture_eV": 2.83, "emission_peak_if_radiative_eV": 1.34, "emission_width_at_300_K_eV": 0.23}}}, "DD-RSH-CAM": {"method": {"name": "DD-RSH-CAM supercell at one k-point, with the atoms relaxed from where r²SCAN left them after a search in PBEsol, and corrected for its size, with r²SCAN's changes of energy in a larger supercell of 96 atoms", "program": "Our DFT code, after the semilocal runs in VASP 6.6.1, with our own scripts for the search, the relaxations and the size correction", "known_error": "As it's run here, against 9 measured levels of interstitials (all in Si or Ge), this method was 0.23 eV off on average, or 20% of the gap (54% at worst), and mostly too high, where guessing mid-gap is 26% off. Any that it didn't find in the gap (2) count as at its edge. That missed our pass mark, since it lacked over a fifth of the levels. It gave no value for 1 more. The tests of the method as it's run here weren't blind: the calculation, and our rules for which values count, were refined after results on those cases had been seen, though nothing was fitted to them."}, "values": {"stable_charges": null, "transition_levels": null}}}, "agreement": "The functionals r²SCAN and HSE06 agree that this defect can turn positive (a donor level), but not on its charges: in r²SCAN it is stable at a charge of +3, +2, +1 and 0; in HSE06 at +2, +1 and 0. A level counts here however deep it is, and needn't dope the crystal. The defect has no settled list of charges in DD-RSH-CAM. Of the levels that can be compared, (+1/0) differs most: r²SCAN and HSE06 put it 68% and 86% of the way up their gaps, and differ by 18% of the gap. Levels that aren't settled in DD-RSH-CAM are left out of this comparison, and may differ more. These results aren't independent: the hybrids start from r²SCAN's structures and spins, or from each other's, and try no other charge, and r²SCAN takes HSE06's band edges.", "formation_energy_from_the_elements_in_mid_gap": {"about": "The guest comes from its element at 0 K, and any atom that it replaces returns to its own, so no compound limits their chemical potentials. The Fermi level is in the middle of HSE06's gap, and each method has its own lowest charge there. The elements have r²SCAN's structures and magnetic orders in each method, but for weak moments and moves worth under 0.05 eV, and any change that r²SCAN found in a larger supercell is added in each. Unless it's noted otherwise, the r²SCAN and rev-vdW-DF2 values are VASP's, shifted by our DFT code's difference from it on single points in r²SCAN. The HSE06 value comes from the same code and supercells as its levels, with no dispersion forces. The rev-vdW-DF2 value comes from single points in VASP on r²SCAN's structures and spins, at each charge within 0.5 eV of the lowest in r²SCAN. HSE06's and rev-vdW-DF2's formation energies haven't been checked against measurements. HSE06's value rests on elemental Fe, and a hybrid is poorly suited to a magnetic metal.", "r²SCAN": {"program": "VASP, shifted towards our DFT code", "charge": 1, "energy_eV": 2.0}, "HSE06": {"program": "our DFT code", "charge": 1, "energy_eV": 1.54, "by_charge_with_fermi_level_at_valence_band_top_eV": {"+2": -0.35, "+1": 0.41, "0": 2.36}}, "rev-vdW-DF2": {"program": "VASP, shifted towards our DFT code", "charge": 1, "energy_eV": 2.22}, "agreement": {"on_the_sign": "they agree", "spread_eV": 0.68, "spread_as_percent_of_the_mean_size": 35}}, "explaining_quantities": {"about": "These are for the first supercell, and the charges that came out stable, except those whose energy is only an estimate. Each functional relaxes from the last one's structure, and stops once it's predicted to gain under 8 meV more (16 in r²SCAN, after its first step), so distances may be a few hundredths of an Å off its own minimum, or still the last one's. One k-point can split bonds that should be equal, by as much as 6% for a soft centre in a narrow gap, and so a splitting of that size doesn't show a real distortion. A guest's move off its site may be false too. Orbitals are Kohn–Sham ones at the supercell's one k-point, which misses the band edges, and count from that functional's own valence-band top with no correction for the cell's charge, so they aren't transition levels. The nearest atoms needn't all be bonded.", "host_band_edges_on_r²SCAN's_structure_with_the_mean_potentials_aligned": {"r²SCAN": {"valence_band_top_eV": 0.0, "conduction_band_bottom_eV": 1.92}, "HSE06": {"valence_band_top_eV": -0.27, "conduction_band_bottom_eV": 2.0}}, "host_static_permittivity_in_r²SCAN_principal_values": [10.9, 10.9, 11.0], "r²SCAN": {"moments_and_shares": "within VASP's atomic spheres", "by_charge": {"+3": {"nearest_atoms_Å": {"P": [2.34, 2.35, 2.35, 2.36]}, "largest_move_of_a_host_atom_Å": 0.18, "the_cell's_moment_μB": 5, "moment_on_the_guest_μB": 3.35, "highest_filled_orbital": {"eV": -0.48, "percent_on_the_guest": 0}, "lowest_empty_orbital": {"eV": 0.45, "percent_on_the_guest": 70}}, "+2": {"nearest_atoms_Å": {"P": [2.36, 2.39, 2.39, 2.39], "Al": [2.9, 2.9, 2.91, 2.93]}, "largest_move_of_a_host_atom_Å": 0.16, "the_cell's_moment_μB": 4, "moment_on_the_guest_μB": 3.09, "highest_filled_orbital": {"eV": 0.24, "percent_on_the_guest": 79}, "lowest_empty_orbital": {"eV": 0.98, "percent_on_the_guest": 82}}, "+1": {"nearest_atoms_Å": {"P": [2.28, 2.32, 2.54, 2.57], "In": [2.63]}, "largest_move_of_a_host_atom_Å": 0.14, "the_cell's_moment_μB": 3, "moment_on_the_guest_μB": 2.67, "highest_filled_orbital": {"eV": 0.6, "percent_on_the_guest": 73}, "lowest_empty_orbital": {"eV": 1.84, "percent_on_the_guest": 79}}, "0": {"nearest_atoms_Å": {"P": [2.32, 2.32, 2.32], "Al": [2.54, 2.55], "In": [2.6]}, "largest_move_of_a_host_atom_Å": 0.1, "the_cell's_moment_μB": 2, "moment_on_the_guest_μB": 2.07, "highest_filled_orbital": {"eV": 1.08, "percent_on_the_guest": 80}, "lowest_empty_orbital": {"eV": 2.06, "percent_on_the_guest": 35}}}}, "HSE06": {"moments_and_shares": "Hirshfeld's and Voronoi's, in our DFT code", "by_charge": {"+2": {"nearest_atoms_Å": {"P": [2.39, 2.41, 2.41, 2.41], "Al": [2.91, 2.91, 2.92, 2.94]}, "largest_move_of_a_host_atom_Å": 0.16, "the_cell's_moment_μB": 4, "moment_on_the_guest_μB": 3.29, "highest_filled_orbital": {"eV": -0.42, "percent_on_the_guest": 13}, "lowest_empty_orbital": {"eV": 1.94, "percent_on_the_guest": 51}}, "+1": {"nearest_atoms_Å": {"P": [2.29, 2.33, 2.56, 2.59], "In": [2.63]}, "largest_move_of_a_host_atom_Å": 0.14, "the_cell's_moment_μB": 3, "moment_on_the_guest_μB": 2.75, "highest_filled_orbital": {"eV": 0.41, "percent_on_the_guest": 46}, "lowest_empty_orbital": {"eV": 2.49, "percent_on_the_guest": 4}}, "0": {"nearest_atoms_Å": {"P": [2.33, 2.33, 2.34], "Al": [2.54, 2.54], "In": [2.59]}, "largest_move_of_a_host_atom_Å": 0.11, "the_cell's_moment_μB": 2, "moment_on_the_guest_μB": 2.21, "highest_filled_orbital": {"eV": 1.15, "percent_on_the_guest": 56}, "lowest_empty_orbital": {"eV": 2.54, "percent_on_the_guest": 3}}}}, "DD-RSH-CAM": {"moments_and_shares": "Hirshfeld's and Voronoi's, in our DFT code", "by_charge": {"+2": {"is_settled": false, "nearest_atoms_Å": {"P": [2.42, 2.44, 2.44, 2.44], "Al": [2.91, 2.92, 2.92, 2.94], "In": [3.0, 3.01]}, "largest_move_of_a_host_atom_Å": 0.17, "the_cell's_moment_μB": 4, "moment_on_the_guest_μB": 3.58, "highest_filled_orbital": {"eV": -0.48, "percent_on_the_guest": 1}, "lowest_empty_orbital": {"eV": 2.36, "percent_on_the_guest": 10}}, "+1": {"is_settled": false, "nearest_atoms_Å": {"P": [2.31, 2.34, 2.57, 2.6], "In": [2.64]}, "largest_move_of_a_host_atom_Å": 0.15, "the_cell's_moment_μB": 3, "moment_on_the_guest_μB": 3.06, "highest_filled_orbital": {"eV": 0.88, "percent_on_the_guest": 44}, "lowest_empty_orbital": {"eV": 2.6, "percent_on_the_guest": 3}}, "0": {"is_settled": false, "nearest_atoms_Å": {"P": [2.38, 2.38, 2.39, 2.89], "Al": [2.59, 2.6], "In": [2.66]}, "largest_move_of_a_host_atom_Å": 0.14, "the_cell's_moment_μB": 2, "moment_on_the_guest_μB": 2.88, "highest_filled_orbital": {"eV": 2.0, "percent_on_the_guest": 10}, "lowest_empty_orbital": {"eV": 2.61, "percent_on_the_guest": 3}}}}}, "structure": {"host": {"relaxed_in": "r²SCAN", "relaxed_by": "our DFT code", "cell": {"a": 4.016, "c": 5.694}, "sites": [["In", "1a", 0, 0, 0], ["Al", "1c", 0.5, 0.5, 0.5], ["P", "2g", 0, 0.5, 0.2724]], "starting_structure": "a calculated one, made by putting other elements into a structure from the Materials Project or the Crystallography Open Database and relaxing it with the learned potential PET-OMat"}, "defect_in_r²SCAN": {"supercell_vectors_Å": [[-4.016, -8.033, -5.694], [4.016, -8.033, 5.694], [-8.033, 4.016, 5.694]], "the_16_nearest_atoms_from_the_guest_by_charge_Å": {"+3": [["P", -1.97, 0.0, 1.27], ["P", 0.01, 1.98, -1.27], ["P", 0.0, -1.98, -1.28], ["P", 1.98, 0.0, 1.27], ["Al", -2.08, 2.09, 0.0], ["Al", 2.09, -2.09, 0.0], ["Al", -2.09, -2.09, 0.0], ["Al", 2.1, 2.09, -0.01], ["In", 0.0, 0.0, 3.02], ["In", 0.0, 0.0, -3.03], ["P", -4.02, 2.0, -1.32], ["P", -4.03, -2.0, -1.31], ["P", -2.0, 4.03, 1.32], ["P", 1.98, -4.05, 1.3], ["P", 2.0, 4.05, 1.3], ["P", -2.02, -4.03, 1.31]], "+2": [["P", 0.01, 1.98, -1.29], ["P", 2.0, -0.04, 1.31], ["P", -0.03, -2.02, -1.28], ["P", -2.0, -0.01, 1.31], ["Al", 2.06, 2.03, 0.0], ["Al", -2.06, 2.04, 0.03], ["Al", 2.04, -2.07, 0.02], ["Al", -2.07, -2.08, 0.01], ["In", -0.01, -0.03, -2.99], ["In", 0.0, -0.02, 3.01], ["P", -4.02, 1.98, -1.3], ["P", 2.0, 4.01, 1.31], ["P", -2.0, 4.01, 1.32], ["P", 4.04, 1.99, -1.28], ["P", 4.03, -2.03, -1.28], ["P", -4.04, -2.02, -1.28]], "+1": [["P", -0.06, -2.09, -0.91], ["P", -0.02, 2.13, -0.91], ["P", 1.94, 0.03, 1.64], ["P", -1.98, 0.02, 1.64], ["In", -0.04, 0.03, -2.63], ["Al", 2.0, -2.01, 0.36], ["Al", 2.02, 2.09, 0.36], ["Al", -2.08, -2.04, 0.38], ["Al", -2.05, 2.08, 0.38], ["In", -0.02, 0.03, 3.31], ["P", 2.01, 0.02, -4.06], ["P", 4.0, -1.98, -0.94], ["P", -2.07, 0.03, -4.09], ["P", 4.0, 2.05, -0.93], ["P", -4.04, -1.98, -0.94], ["P", -4.03, 2.03, -0.95]], "0": [["P", -0.52, 2.08, -0.9], ["P", -0.52, -2.08, -0.89], ["P", 1.53, 0.01, 1.75], ["Al", 1.56, -1.98, 0.34], ["Al", 1.55, 1.99, 0.35], ["In", -0.43, 0.0, -2.56], ["P", -2.43, 0.0, 1.64], ["Al", -2.51, -2.04, 0.38], ["Al", -2.52, 2.05, 0.38], ["In", -0.46, 0.01, 3.3], ["P", 3.55, 2.02, -0.92], ["P", 3.57, -2.0, -0.92], ["In", 3.53, 0.01, -2.45], ["P", 1.57, -0.01, -4.07], ["P", 1.55, -3.99, 1.64], ["P", 1.53, 4.0, 1.66]]}}}, "notes": {"on all the methods": ["Charges from +4 to −2 were calculated, in a supercell of 48 atoms whose images lie 10.6 Å apart. There, at one mean-value k-point, away from Γ, VASP relaxed 194 defect structures with PBEsol, and then, with r²SCAN, the best at each charge that the defect held. A relaxation stops, often at its first step in the second functional, once it is predicted to gain under 4 meV more in the first or 8 meV in the second (16 after its first step), and that gain is counted. One that runs out of steps may have up to 50 meV left. The size correction (after Kumagai and Oba) uses a static permittivity of 10.9 to 11.0 by axis. Of the structures in PBEsol, 120 began from random places, at charges of +3, +2, +1, 0 and −1. An earlier best structure at each such charge was also relaxed further in PBEsol, towards a tolerance of 0.2 meV. Where PBEsol left other forms near the best there, the lowest few were relaxed in r²SCAN too. Last, ten in PBEsol began from the best structure of a nearby charge. That stage, with its finds carried to nearby charges, lowered the first supercell's own state by 0.41 eV at +2. Since the first supercell's size can decide between close structures, two more of them, at charges of +1 and 0, were relaxed in r²SCAN in a larger one too. No clearly lower state came of that.", "Only its likeliest places and some random ones were calculated, so a lower one may have been missed.", "A guest that takes a host atom's site, and leaves that atom between the others, can count as this defect too, but the search often misses such forms. The values aren't compared with those of the two as separate defects, which may cost less.", "Every value leaves out spin–orbit coupling, which in r²SCAN narrows the host's gap by 0.05 eV (3%).", "The host was relaxed with its symmetry kept. On a coarser k-mesh that both codes took, VASP's gap with the supercell's PAW files differs from our DFT code's in HSE06 by +0.003 eV (+0.1%), and in DD-RSH-CAM by +0.011 eV (+0.5%).", "DD-RSH-CAM's share of exact exchange comes from the electronic permittivity in r²SCAN, and wasn't made self-consistent. Fitted to the screening in the random-phase approximation on r²SCAN's bands, its inverse range is 1.22 Å⁻¹.", "The search can still miss a lower structure. In 91 settled defects of a random sample, twelve further random starting structures at each charge that they held lowered the least energy at some Fermi level by over 0.1 eV in 11, in r²SCAN's first supercell. The median of those falls was 0.4 eV (17% of the gap), and the largest 1.9 eV. Counting unstable charges too, 27 of 424 states fell by over 0.1 eV. This record's search had one more round than was tested there, and how often that still misses a structure wasn't measured.", "At a charge of +2, the search's last stage replaced its earlier state, for a gain of under 0.5 eV. That earlier state could still be the lower in a larger supercell or a hybrid.", "To scale any error here, 0.1 eV is 4.4% of this crystal's gap in HSE06. The tests and other runs of ours that the methods' notes cite mostly used earlier builds of the programs."], "on r²SCAN": ["Aligned by the mean electrostatic potential, HSE06's valence-band top lies 0.27 eV below r²SCAN's, and its conduction-band bottom 0.08 eV above r²SCAN's, whose gap is 1.92 eV with the supercell's settings. Unless it is said below, a deep level stays put while those edges move, so its depth changes by that edge's shift.", "With r²SCAN, VASP also relaxed the states that are stable or nearly so in a larger supercell, of 96 atoms whose images lie 13.9 Å apart, and corrected them likewise. That changed their energies by −0.03 eV at +3, +0.02 eV at +2, +0.02 eV at +1, 0.00 eV at 0 and −0.01 eV at −1. The results include those changes, while the structures and the relaxation that follows a capture are the first cell's. Any other charge takes the change of the nearest one that was repeated. Counting from the valence-band top, the first cell alone gave (+2/+1) at 0.66 eV; (+1/0) at 1.57 eV.", "No negative state was found to be stable in the gap (though the crossing (0/−1) lies only 0.14 eV inside the conduction band).", "At a charge of +2, with four unpaired electrons and 88% of the atoms' spin on one Fe, it has 4 P at 2.36 to 2.39 Å. At a charge of +1, with three unpaired electrons and 94% of the atoms' spin on one Fe, it has 4 P at 2.28 to 2.57 Å and 1 In at 2.63 Å. At a charge of +3, with five unpaired electrons and 80% of the atoms' spin on one Fe, it has 4 P at 2.35 Å. At a charge of 0, with two unpaired electrons and 95% of the atoms' spin on one Fe, it has 3 P at 2.32 Å, 2 Al at 2.54 Å and 1 In at 2.60 Å.", "These energies put the crystal 14 meV per atom above its competing phases of other formulas, which is within the functional's error, so it is taken as level with them, which narrows the chemical potentials' range or fixes them. From its element at 0 K, whatever else that would form, it costs 0.14 eV less.", "At a charge of 0 the defect can capture a hole from the valence-band top, which frees 1.55 eV. The atoms then move, by 3.7 amu^½ Å in mass-weighted distance, and give 0.28 eV to phonons, so the emission peaks at 1.28 eV. Of that relaxation, 0.05 eV is the correction for the cell's size, mostly for the ions' polarisation beyond it. The motion and its forces are only those within the cell. By the forces that set off that motion, the phonons' mean energy is 27 meV, and so the Huang–Rhys factor is 10. That makes the band 0.20 eV wide at half its height in the cold, and 0.29 eV at 300 K. The two states' parabolas cross 1.5 eV up, which is the classical barrier to capture without light. Any error in HSE06's gap passes into these energies. Stiff modes rule the phonons' mean energy, so the Huang–Rhys factor is a lower bound. This isn't the light of a transition within Fe's own d or f shells, which wasn't calculated. In our tests of an earlier version of this method in GaN, emission peaks were 0.15 to 0.9 eV too low, or 4 to 26% of its gap.", "Where Fe has a partly filled d or f shell, its levels are less sure, since r²SCAN misplaces such a shell. That near the valence-band top, and at so high a charge, (+3/+2) may not lie in the gap at all, given the error of the correction for the cell's size.", "With the Fermi level at the valence-band top, the formation energy is 8.17 eV at a charge of −2. By these runs that charge is never stable, and in a larger cell the defect may not keep it.", "The size correction reaches 1.7 eV in the first supercell, so the energy at a charge of +3 is less sure. The level (+3/+2) lies inside r²SCAN's own valence band, and would leave the gap if it moved with that edge to HSE06's.", "The chemical potentials rest on energies at 0 K in r²SCAN, by our DFT code, of the elements, the host and any competing phases, each relaxed within its symmetry and searched for lower magnetic states in small cells. Those phases were picked from lists of known and predicted crystals by earlier calculations and learned potentials' estimates, so one may have been missed. Unmeasured cells that seem to be only the host with a little of the guest weren't counted.", "Only the nearest neighbours are listed, so longer bonds may be left out."], "on HSE06": ["Our DFT code then relaxed the perfect cell and six of the defect's structures in HSE06, on the same lattice. The perfect cell's atoms hardly moved. The valence-band top and the gap of 2.27 eV are HSE06's by our DFT code for the crystal's own cell, whose atoms were relaxed likewise, but on a k-mesh and with its symmetry kept. That hardly changed the gap.", "At each structure's end our DFT code searched for a lower electronic state, with the net spin free. The atoms were held in that search, so it can miss a state that is lower only once they have moved. At a charge of −2 it found a state 0.73 eV lower, with a net moment of 2.0 μB, which isn't counted, since a carrier is in a band or a wide orbital there, which gains too much by exchange with itself in so small a cell.", "With r²SCAN, VASP also relaxed the states that are stable or nearly so in a larger supercell, of 96 atoms whose images lie 13.9 Å apart, and corrected them likewise. That changed their energies by −0.03 eV at +3, +0.02 eV at +2, +0.02 eV at +1, 0.00 eV at 0 and −0.01 eV at −1. HSE06 wasn't run in that cell, and its energies at those charges are given the same changes. Any other charge takes the change of the nearest one that was repeated.", "As the Fermi level rises through the gap, the defect's charge goes from +2 to +1, then 0. (+2/+1) lies 0.76 eV above the valence-band top and 1.50 eV below the conduction-band bottom. (+1/0) lies 1.95 eV above the valence-band top and 0.32 eV below the conduction-band bottom. No negative state was found to be stable in the gap (though the crossing (0/−1) lies only 0.22 eV inside the conduction band).", "Counting from the valence-band top, the study from r²SCAN's energies, in the same gap, has (+3/+2) at 0.00 eV; (+2/+1) at 0.66 eV; (+1/0) at 1.55 eV.", "At a charge of +2, with four unpaired electrons and 82% of the atoms' spin on one Fe, it has 4 P at 2.39 to 2.41 Å and 2 Al at 2.91 Å. At a charge of +1, with three unpaired electrons and 91% of the atoms' spin on one Fe, it has 4 P at 2.29 to 2.59 Å and 1 In at 2.63 Å. At a charge of 0, with two unpaired electrons and 89% of the atoms' spin on one Fe, it has 3 P at 2.34 Å, 2 Al at 2.54 Å and 1 In at 2.59 Å.", "The defect's own relaxation in HSE06 gained 0.01 eV at +3, 0.02 eV at +2, 0.02 eV at +1, 0.01 eV at 0, 0.03 eV at −1 and 0.01 eV at −2.", "At a charge of +2 the defect can capture an electron from the conduction-band bottom, which frees 1.50 eV. The atoms then move, by 3.1 amu^½ Å in mass-weighted distance, and give 0.16 eV to phonons, so the emission peaks at 1.34 eV. Of that relaxation, 0.05 eV is the correction for the cell's size, mostly for the ions' polarisation beyond it. The motion and its forces are only those within the cell. By the forces that set off that motion, the phonons' mean energy is 34 meV, and so the Huang–Rhys factor is 4.7. That makes the band 0.17 eV wide at half its height in the cold, and 0.23 eV at 300 K. The two states' parabolas cross 2.8 eV up, which is the classical barrier to capture without light. Any error in HSE06's gap passes into these energies. Stiff modes rule the phonons' mean energy, so the Huang–Rhys factor is a lower bound. This isn't the light of a transition within Fe's own d or f shells, which wasn't calculated. This hybrid's light, as it's calculated here, wasn't checked against measurement.", "Where Fe has a partly filled d or f shell, its levels are less sure, since its starting structures and spins come from semilocal functionals, and a hybrid too can misplace such a shell.", "Only the nearest neighbours are listed, so longer bonds may be left out."], "on DD-RSH-CAM": ["Our DFT code then relaxed the perfect cell and six of the defect's structures in DD-RSH-CAM, on the same lattice. The perfect cell's atoms moved by up to 0.01 Å, which gained 0.00 eV, and the defect's structures were given the same moves beforehand. The valence-band top and the gap of 2.38 eV are DD-RSH-CAM's by our DFT code for the crystal's own cell, whose atoms were relaxed likewise, but on a k-mesh and with its symmetry kept. That hardly changed the gap. DD-RSH-CAM's share of exact exchange falls from 100% at short range to 12% at long range, which is the inverse of the crystal's electronic permittivity, and is half way between at 0.4 Å.", "At each structure's end our DFT code searched for a lower electronic state, with the net spin free. The atoms were held in that search, so it can miss a state that is lower only once they have moved. At a charge of −1 it found a state 0.14 eV lower, with a net moment of 3.0 μB, which isn't counted, since a carrier is in a band or a wide orbital there, which gains too much by exchange with itself in so small a cell. At a charge of −2 it found a state 2.45 eV lower, with a net moment of 2.0 μB, which isn't counted, since a carrier is in a band or a wide orbital there, which gains too much by exchange with itself in so small a cell.", "With r²SCAN, VASP also relaxed the states that are stable or nearly so in a larger supercell, of 96 atoms whose images lie 13.9 Å apart, and corrected them likewise. That changed their energies by −0.03 eV at +3, +0.02 eV at +2, +0.02 eV at +1, 0.00 eV at 0 and −0.01 eV at −1. DD-RSH-CAM wasn't run in that cell, and its energies at those charges are given the same changes. Any other charge takes the change of the nearest one that was repeated.", "Its levels in DD-RSH-CAM aren't settled, since at a charge of 0 a carrier has a wide orbital, which in so small a cell gains up to 0.2 eV too much by exchange with itself.", "Counting from the valence-band top, the study from r²SCAN's energies, in HSE06's gap of 2.3 eV, has (+3/+2) at 0.00 eV; (+2/+1) at 0.66 eV; (+1/0) at 1.55 eV. That puts (+3/+2) 2.27 eV, (+2/+1) 1.60 eV and (+1/0) 0.71 eV below HSE06's conduction-band bottom.", "These further numbers aren't settled. By DD-RSH-CAM's own states, at +3, +2, +1, 0, −1 and −2, (+2/+1) lies 0.86 eV below the conduction-band bottom, and (+1/0) lies 0.07 eV below the conduction-band bottom. The energy of so spread an electron depends on the cell. At its one k-point, the perfect crystal's lowest empty level lies 0.29 eV above the conduction-band bottom, and the electron gains up to 0.21 eV by exchange with itself."]}, "run_times": ["HSE06 single point, with a search for lower states, in our DFT code, 2 runs (48 to 49 atoms): 112 to 484 s each on 8 vCPUs (AMD EPYC).", "HSE06 relaxation, with a search for lower states, in our DFT code, 7 runs (48 to 49 atoms): 157 to 1,170 s each on 8 vCPUs (AMD EPYC, Intel Xeon).", "HSE06 band edges of the host in our DFT code, 2 runs (4 atoms): 9 to 10 s each on 16 vCPUs (Intel Xeon).", "HSE06 relaxation of the host's own cell in our DFT code (4 atoms): 10 s on 8 vCPUs (Intel Xeon).", "DD-RSH-CAM single point, with a search for lower states, in our DFT code (48 atoms): 168 s on 8 vCPUs (AMD EPYC).", "DD-RSH-CAM relaxation, with a search for lower states, in our DFT code, 7 runs (48 to 49 atoms): 78 to 6,109 s each on 8 vCPUs (AMD EPYC, Intel Xeon).", "DD-RSH-CAM band edges of the host in our DFT code, 2 runs (4 atoms): 7 to 12 s each on 16 vCPUs (AMD EPYC, Intel Xeon).", "DD-RSH-CAM relaxation of the host's own cell in our DFT code (4 atoms): 28 s on 8 vCPUs (Intel Xeon).", "HSE06 single point of a reference in our DFT code (1 atoms): 43 s on 8 vCPUs (AMD EPYC).", "r²SCAN single point, with a search for lower states, in our DFT code, 5 runs (48 to 49 atoms): 45 to 188 s each on 8 vCPUs (Intel Xeon).", "r²SCAN single point of a reference in our DFT code (1 atoms): 4 s on 8 vCPUs (AMD EPYC)."]}